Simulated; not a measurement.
{"material": "amorphous Be₀.₆Hf₀.₄O₁.₄ on Ge", "family": "amorphous insulators on silicon, germanium and other cubic channels", "design": {"channel": "Ge", "host": "Be", "guest": "Hf", "share": 0.4, "nitrogen": 0}, "what": "one cell of amorphous Be₀.₆Hf₀.₄O₁.₄", "formula": "Be30Hf20O70", "method": "Quenched from the melt with the learned potential PET-MAD, which also gave the vibrations, and relaxed with its cell in r²SCAN (our DFT code). The gap with vibrations is from one snapshot, so its difference from the gap at rest is noisy. A gap is at Γ. It passes over one filled level for every 20 anions, and up to as many empty ones that are spread over fewer than ten atoms. The optical permittivity is from r²SCAN in VASP.", "check_against_measurements": {"summary": "This method failed its check, against internal photoemission from one group on 12 channels and photoemission from seven groups on silicon. Between channels, a change in the insulator's conduction edge over the channel's valence edge was 0.68 eV off (root mean square), where 0.5 was allowed and predicting no change gives 0.70. A change of insulator was 0.69 eV off for electrons, against 0.64, and 0.87 for holes, against 0.92. Without silica, both were about twice as far off as predicting no change. Against internal photoemission, the conduction edges of insulators other than silica lay 0.5 eV too low on silicon, on average, and 0.5 eV too high on germanium. Barriers for holes were 0.7 eV too high on average, and Al₂O₃'s and HfO₂'s on silicon 0.9 to 2.3 eV too high. Nine of the alloy channels weren't compared, SiGe among them. The channel's gap, which the barrier for electrons subtracts, is unchecked, as are the density, the permittivity and the bonds.", "properties": {}}, "caveats": ["By our own rule, a cell is partly crystallised if its cations' strongest Bragg peak is over half a perfect crystal's. Glassy ones have 0.15 to 0.4 of it, and some lie between.", "The hybrid's gaps of these glasses can miss those of real films by about 2 eV either way. Silica's is 9.9 eV against a measured 8.9 (Afanas'ev and Stesmans, 2000)."], "quench_ps": 15.0, "partly_crystallised": false, "density_g_cm3": 6.324, "optical_permittivity_zz": 3.495, "gap_ev": {"r2scan": 5.067, "hse06": 6.184, "dielectric_dependent_pbe0": 7.292, "dielectric_dependent_pbe0_with_vibrations": 7.024}, "cations": {"Be": {"anions_around": 3.633, "median_bond_angstrom": 1.611}, "Hf": {"anions_around": 6.5, "median_bond_angstrom": 2.107}}, "largest_force_left_ev_angstrom": 0.04, "structure_from_learned_potential": {"lattice_angstrom": [[10.948, 0.0, 0.0], [0.0, 10.948, 0.0], [0.0, 0.0, 10.948]], "sites_fractional": [["Hf", 0.8463, 0.0537, 0.9706], ["Be", 0.8697, 0.7393, 0.5418], ["Hf", 0.1502, 0.0867, 0.1395], ["Be", 0.4815, 0.622, 0.2426], ["Hf", 0.4079, 0.2652, 0.5272], ["O", 0.5423, 0.4953, 0.2182], ["O", 0.8595, 0.3617, 0.1866], ["O", 0.8959, 0.1993, 0.8576], ["O", 0.8279, 0.9814, 0.8037], ["Be", 0.3458, 0.9652, 0.2975], ["O", 0.5391, 0.8523, 0.5188], ["Be", 0.2138, 0.5279, 0.2073], ["O", 0.8691, 0.3629, 0.411], ["O", 0.739, 0.7607, 0.1754], ["Hf", 0.8182, 0.1383, 0.6908], ["Be", 0.4437, 0.9842, 0.5118], ["O", 0.9008, 0.6255, 0.0308], ["Be", 0.7937, 0.3315, 0.5252], ["O", 0.2191, 0.2294, 0.0226], ["Hf", 0.2518, 0.7606, 0.156], ["O", 0.2083, 0.1308, 0.7975], ["O", 0.2386, 0.2367, 0.5597], ["O", 0.6698, 0.2641, 0.5568], ["O", 0.6247, 0.8442, 0.7501], ["O", 0.2809, 0.6679, 0.9973], ["O", 0.182, 0.7097, 0.6604], ["Hf", 0.2549, 0.739, 0.8262], ["O", 0.3351, 0.6064, 0.2545], ["Hf", 0.5849, 0.2934, 0.9268], ["O", 0.1171, 0.6317, 0.1591], ["O", 0.4132, 0.3783, 0.9323], ["O", 0.1469, 0.4993, 0.3395], ["Be", 0.4454, 0.7746, 0.4409], ["O", 0.3349, 0.6975, 0.4839], ["O", 0.3383, 0.9281, 0.4334], ["O", 0.3969, 0.4533, 0.5898], ["O", 0.238, 0.4395, 0.0929], ["O", 0.6748, 0.2024, 0.7859], ["Be", 0.466, 0.3819, 0.2453], ["Hf", 0.6726, 0.0878, 0.4377], ["O", 0.8832, 0.3309, 0.6358], ["Hf", 0.8588, 0.4533, 0.0241], ["Hf", 0.3748, 0.0521, 0.798], ["Be", 0.1262, 0.3357, 0.0962], ["Be", 0.1346, 0.4823, 0.7336], ["Hf", 0.0282, 0.6505, 0.3164], ["Be", 0.0463, 0.8505, 0.9961], ["Be", 0.6028, 0.2832, 0.6908], ["Hf", 0.9104, 0.2052, 0.2935], ["O", 0.9308, 0.8147, 0.2828], ["O", 0.0276, 0.3731, 0.9958], ["O", 0.0488, 0.9445, 0.4761], ["O", 0.3734, 0.8772, 0.8659], ["Be", 0.8062, 0.727, 0.3013], ["O", 0.4397, 0.6505, 0.8036], ["O", 0.4381, 0.2813, 0.1467], ["Be", 0.9977, 0.0762, 0.4993], ["Be", 0.6896, 0.1239, 0.1721], ["O", 0.6006, 0.9159, 0.0052], ["O", 0.7066, 0.0003, 0.6098], ["O", 0.0677, 0.7666, 0.8818], ["O", 0.1594, 0.8971, 0.0729], ["Be", 0.8136, 0.7458, 0.0524], ["Be", 0.8465, 0.4453, 0.2993], ["O", 0.4871, 0.1138, 0.4497], ["Be", 0.5791, 0.9204, 0.642], ["Be", 0.2458, 0.5314, 0.9777], ["O", 0.658, 0.9327, 0.3401], ["O", 0.2189, 0.949, 0.6659], ["O", 0.2333, 0.5233, 0.8304], ["O", 0.5944, 0.4123, 0.7741], ["Hf", 0.1942, 0.838, 0.522], ["O", 0.7685, 0.7459, 0.4442], ["Hf", 0.5621, 0.7666, 0.8991], ["O", 0.0758, 0.3521, 0.7471], ["Be", 0.3362, 0.3254, 0.0475], ["Be", 0.0377, 0.9024, 0.339], ["O", 0.0212, 0.1232, 0.6433], ["Hf", 0.9051, 0.6707, 0.8345], ["Hf", 0.0719, 0.3071, 0.5558], ["O", 0.5356, 0.6762, 0.077], ["O", 0.3115, 0.0859, 0.2328], ["Be", 0.1451, 0.0648, 0.6874], ["O", 0.6666, 0.4401, 0.0195], ["Be", 0.9069, 0.9286, 0.1857], ["Be", 0.5662, 0.0557, 0.0198], ["O", 0.6898, 0.1602, 0.023], ["Be", 0.762, 0.8808, 0.7197], ["O", 0.852, 0.4834, 0.842], ["Be", 0.4337, 0.1461, 0.187], ["O", 0.3973, 0.3776, 0.3716], ["O", 0.9102, 0.8733, 0.0405], ["O", 0.855, 0.1119, 0.4725], ["O", 0.0286, 0.0793, 0.9931], ["Be", 0.6437, 0.8095, 0.4263], ["O", 0.8503, 0.7675, 0.6821], ["O", 0.4547, 0.2465, 0.7023], ["Be", 0.9299, 0.4275, 0.7375], ["O", 0.5343, 0.7282, 0.3319], ["O", 0.006, 0.5618, 0.714], ["O", 0.8623, 0.5836, 0.2925], ["O", 0.1571, 0.8049, 0.3244], ["Hf", 0.3004, 0.5251, 0.4434], ["O", 0.3919, 0.8691, 0.2034], ["O", 0.0094, 0.6903, 0.502], ["Be", 0.0805, 0.6182, 0.6043], ["O", 0.4757, 0.1251, 0.9328], ["O", 0.5488, 0.0619, 0.1686], ["Be", 0.5886, 0.5383, 0.0937], ["O", 0.0695, 0.2452, 0.1939], ["O", 0.4608, 0.0046, 0.6526], ["O", 0.7423, 0.7266, 0.9178], ["Hf", 0.4236, 0.4717, 0.769], ["O", 0.0202, 0.0162, 0.2489], ["Hf", 0.5821, 0.8573, 0.1867], ["Hf", 0.0773, 0.2292, 0.8868], ["O", 0.8185, 0.0465, 0.1635], ["O", 0.0493, 0.1934, 0.4202], ["O", 0.1551, 0.4856, 0.5727], ["O", 0.7121, 0.1948, 0.2952]]}, "structure_after_r2scan": {"lattice_angstrom": [[10.869, -0.014, 0.08], [-0.014, 10.702, -0.045], [0.08, -0.045, 11.199]], "sites_fractional": [["Hf", 0.8429, 0.0493, 0.9712], ["Be", 0.8677, 0.7363, 0.5403], ["Hf", 0.1492, 0.0873, 0.1409], ["Be", 0.4799, 0.6167, 0.2593], ["Hf", 0.4329, 0.2693, 0.5282], ["O", 0.5496, 0.4994, 0.2177], ["O", 0.8552, 0.3613, 0.1856], ["O", 0.8973, 0.1961, 0.8581], ["O", 0.8272, 0.9767, 0.8046], ["Be", 0.3441, 0.9644, 0.3006], ["O", 0.5408, 0.8555, 0.5157], ["Be", 0.2156, 0.5226, 0.2124], ["O", 0.8471, 0.3665, 0.4074], ["O", 0.739, 0.7546, 0.1723], ["Hf", 0.8217, 0.1358, 0.6944], ["Be", 0.4434, 0.9844, 0.5126], ["O", 0.9053, 0.6268, 0.0265], ["Be", 0.7837, 0.3349, 0.5261], ["O", 0.2216, 0.2259, 0.0236], ["Hf", 0.2532, 0.7573, 0.1542], ["O", 0.2063, 0.1292, 0.7965], ["O", 0.2569, 0.2339, 0.5544], ["O", 0.6488, 0.2787, 0.5562], ["O", 0.6224, 0.8419, 0.746], ["O", 0.2771, 0.6707, 0.9936], ["O", 0.1812, 0.7073, 0.6618], ["Hf", 0.2553, 0.7428, 0.8234], ["O", 0.3361, 0.6022, 0.2572], ["Hf", 0.5872, 0.3004, 0.9262], ["O", 0.1185, 0.6257, 0.1643], ["O", 0.4134, 0.3818, 0.9348], ["O", 0.1486, 0.4941, 0.3432], ["Be", 0.4382, 0.7832, 0.4382], ["O", 0.3324, 0.6955, 0.4831], ["O", 0.3407, 0.9225, 0.4332], ["O", 0.4022, 0.458, 0.5904], ["O", 0.2406, 0.4398, 0.0937], ["O", 0.6761, 0.2065, 0.7826], ["Be", 0.4728, 0.3827, 0.2459], ["Hf", 0.6748, 0.077, 0.4356], ["O", 0.8762, 0.328, 0.6333], ["Hf", 0.8604, 0.4531, 0.0255], ["Hf", 0.3802, 0.0636, 0.7951], ["Be", 0.1285, 0.3364, 0.0967], ["Be", 0.1297, 0.481, 0.7382], ["Hf", 0.0296, 0.6476, 0.319], ["Be", 0.0467, 0.8487, 0.9972], ["Be", 0.6036, 0.2921, 0.6958], ["Hf", 0.9095, 0.2117, 0.2975], ["O", 0.9301, 0.815, 0.2809], ["O", 0.0318, 0.3748, 0.9987], ["O", 0.0462, 0.9447, 0.4718], ["O", 0.3741, 0.885, 0.8639], ["Be", 0.8072, 0.727, 0.2977], ["O", 0.436, 0.6527, 0.8027], ["O", 0.4376, 0.2842, 0.1485], ["Be", 0.9953, 0.0779, 0.4974], ["Be", 0.6895, 0.1255, 0.1725], ["O", 0.6077, 0.9205, 0.0023], ["O", 0.7097, 0.9997, 0.6106], ["O", 0.0668, 0.7695, 0.8803], ["O", 0.1582, 0.8952, 0.0754], ["Be", 0.815, 0.7446, 0.0504], ["Be", 0.8325, 0.4463, 0.2968], ["O", 0.4892, 0.109, 0.4448], ["Be", 0.5801, 0.9198, 0.6396], ["Be", 0.2438, 0.5308, 0.9776], ["O", 0.6614, 0.9263, 0.3337], ["O", 0.2196, 0.9447, 0.6619], ["O", 0.229, 0.5193, 0.8324], ["O", 0.5948, 0.4213, 0.7778], ["Hf", 0.1885, 0.8342, 0.5217], ["O", 0.7688, 0.7421, 0.4424], ["Hf", 0.5609, 0.7698, 0.8963], ["O", 0.0709, 0.3477, 0.7493], ["Be", 0.3387, 0.3267, 0.0496], ["Be", 0.0369, 0.904, 0.3368], ["O", 0.0244, 0.118, 0.6397], ["Hf", 0.904, 0.6698, 0.8326], ["Hf", 0.09, 0.2977, 0.5637], ["O", 0.5348, 0.6835, 0.0686], ["O", 0.3089, 0.0855, 0.2354], ["Be", 0.1443, 0.0586, 0.6902], ["O", 0.667, 0.4468, 0.0198], ["Be", 0.9056, 0.9291, 0.1849], ["Be", 0.5682, 0.0613, 0.0196], ["O", 0.6908, 0.1668, 0.023], ["Be", 0.7614, 0.8775, 0.7188], ["O", 0.8549, 0.4766, 0.8459], ["Be", 0.4317, 0.1465, 0.1886], ["O", 0.412, 0.378, 0.3746], ["O", 0.9106, 0.8713, 0.0422], ["O", 0.8536, 0.1139, 0.4721], ["O", 0.0257, 0.0802, 0.9983], ["Be", 0.6411, 0.8022, 0.4212], ["O", 0.849, 0.763, 0.6788], ["O", 0.4514, 0.2533, 0.7102], ["Be", 0.9262, 0.4212, 0.7356], ["O", 0.5327, 0.7271, 0.3349], ["O", 0.0028, 0.5591, 0.7116], ["O", 0.8626, 0.5842, 0.2877], ["O", 0.1571, 0.8061, 0.322], ["Hf", 0.3017, 0.5193, 0.4463], ["O", 0.3927, 0.8674, 0.2067], ["O", 0.0124, 0.6884, 0.5029], ["Be", 0.0803, 0.615, 0.6056], ["O", 0.4783, 0.1284, 0.933], ["O", 0.5482, 0.063, 0.1657], ["Be", 0.5886, 0.547, 0.0936], ["O", 0.0707, 0.2506, 0.1962], ["O", 0.4627, 0.0095, 0.6501], ["O", 0.7428, 0.7276, 0.9158], ["Hf", 0.4196, 0.4692, 0.7682], ["O", 0.0154, 0.0206, 0.2503], ["Hf", 0.5826, 0.8562, 0.1802], ["Hf", 0.0773, 0.2283, 0.8917], ["O", 0.8136, 0.0436, 0.1588], ["O", 0.0478, 0.2019, 0.4227], ["O", 0.1576, 0.4819, 0.5759], ["O", 0.7098, 0.1892, 0.2976]]}, "run_times": ["r²SCAN and HSE06 on the channel's crystal in our DFT code (8 atoms): 44 s on 16 vCPUs (Intel Xeon).", "melt, quench and vibrations of the glass with PET-MAD, 6 runs (120 atoms): 1,316 to 4,186 s each on 4 vCPUs (AMD EPYC, Intel Xeon).", "r²SCAN relaxation of the glass in our DFT code, 6 runs (120 atoms): 196 to 1,055 s each on 16 vCPUs (AMD EPYC, Intel Xeon).", "levels of the glass in our DFT code, once with HSE06 and twice with dielectric-dependent PBE0, 6 runs (120 atoms): 458 to 954 s each on 16 vCPUs (AMD EPYC, Intel Xeon).", "melt and quench of the insulator on the channel with PET-MAD, 10 runs (248 atoms): 829 to 1,494 s each on 16 vCPUs (AMD EPYC, Intel Xeon).", "r²SCAN relaxation of the stack in our DFT code, 10 runs (248 atoms): 217 to 675 s each on 16 vCPUs (AMD EPYC, Intel Xeon)."]}